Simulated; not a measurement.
{"formula": "TlUV2O8", "space_group": "P-3m1", "property": "Bader charges", "method": {"name": "r²SCAN+U (U = 1 eV on uranium and 1 eV on V), with Bader's analysis of the density", "program": "our DFT code", "known_error": "In our tests on over 100 crystals, our DFT code's and VASP's mean charges of an element differed by 0.01 e in the median, and by about 0.3 e at most, in perchlorates, where our DFT code's match a calculation with all the electrons."}, "notes": ["Sites are numbered by element in the order of the structure's list, and are given only where an element's atoms differ by 0.05 e or more.", "A Bader charge is not an oxidation state: in a salt it's usually smaller, and in an alloy it also counts how the atoms share the space.", "Our own script averages the atoms' charges, and gives any maximum of the density on a bond between two like atoms of a non-metal or metalloid to those atoms.", "The values leave out spin–orbit coupling.", "The remaining notes are on the crystal's structure and ground state.", "The ground state's moments on uranium are the spins alone, without the orbital moments that spin–orbit coupling brings. The real moments on uranium, and their order, may be quite different, or they may vanish.", "In our tests on UO₂, CeO₂ and CeF₃, the gap in r²SCAN+U was about 1 to 3 eV too narrow (against the measured gaps in Chen and Kaltsoyannis, J. Phys. Chem. C 126, 11426, 2022; Lukens et al., Chemical Science, 2023; and Itoh et al., Journal of Luminescence, 2009).", "With spin–orbit coupling a gap in r²SCAN+U is usually too narrow, so it needn't be nearer the real one than the gap without.", "r²SCAN+U can choose the wrong magnetic order, or give one to a crystal that really has none."], "caution": "The crystal's structure or ground state is in some doubt; see the notes after the results.", "values": {"mean_charges_e": {"Tl": 0.88, "U": 2.97, "V": 2.29, "O": -1.05}, "charges_of_unlike_sites_e": {"O1": -0.87, "O2": -1.11}, "mean_basin_volumes_Å3": {"Tl": 30.4, "U": 15.6, "V": 7.9, "O": 18.5}}, "structure": {"cell": {"a": 5.814, "c": 7.614}, "sites": [["Tl", "1a", 0, 0, 0], ["U", "1b", 0, 0, 0.5], ["V", "2d", "1/3", "2/3", 0.2546], ["O", "2d", "1/3", "2/3", 0.0432], ["O", "6i", 0.1693, 0.8307, 0.3306]], "relaxed_in": "r²SCAN+U (U = 1 eV on uranium and 1 eV on V)", "starting_structure": "a calculated one from the Alexandria database"}, "ground_state": {"method": "r²SCAN+U", "program": "our DFT code", "energy_above_hull_meV_per_atom": 0, "magnetic_order": "ferromagnetic", "kind_of_order_is_decided_in_this_method": false}, "notes_on_the_results": {"notes": ["The basins leave out 6% of the cell, where the density is under 0.001 electrons per bohr³.", "The remaining notes are on the crystal's structure and ground state.", "The magnetic order is undecided, since the lowest states are too close to rank with confidence."]}, "run_times": {"this_property": ["Our DFT code, r²SCAN+U single point with Bader charges (12 atoms, 288 k-points, spin-polarised): 23 s on 16 vCPUs (Intel Xeon)."]}}